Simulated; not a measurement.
{"formula": "HfNb2Mn3", "space_group": "P4/mmm", "property": "magnetic moments under pressure", "method": {"name": "r²SCAN, from cells of slightly less and more volume with the shape and atoms relaxed, at 0 K", "program": "dft", "known_error": "In our tests of r²SCAN on three strongly magnetic metals, the net moment's fall with pressure was within 12% of the measured one in two of them, but three times too small in YFe₂, and in 29 crystals whose d ln m/d ln V was 1 or more, another meta-GGA found no magnetic order in half, and typically differed by a factor of two in the rest."}, "notes": ["The values leave out spin–orbit coupling."], "caution": "The crystal's structure or ground state is in some doubt; see the notes after the results.", "structure": {"cell": {"a": 3.074, "c": 9.261}, "sites": [["Hf", "1a", 0, 0, 0], ["Nb", "2g", 0, 0, 0.3344], ["Mn", "1d", 0.5, 0.5, 0.5], ["Mn", "2h", 0.5, 0.5, 0.1773]], "relaxed_in": "r²SCAN", "starting_structure": "a calculated one from the Alexandria database"}, "values": {"log_moment_slope_with_log_volume": 19.2, "hydrostatic_bulk_modulus_GPa": 200}, "ground_state": {"method": "r²SCAN", "program": "dft", "energy_above_hull_meV_per_atom": 123, "magnetic_order": "ferromagnetic", "kind_of_order_is_decided_in_this_method": false}, "notes_on_the_results": {"notes": ["With 2% less and more volume (steps of 0.02 in ln V), and the shape and atoms relaxed, in the same magnetic order, the pressure changes by +4.18 and −3.84 GPa, which is a bulk modulus of 200 GPa. Each 1% of volume changes a by 0.33% and c by 0.34%.", "The integral of the spin density's size, which is 0.21 μB per atom, changes by −37.50% when squeezed and by +39.46% when stretched, so d ln m/d ln V is 19.24. The net moment changes by −0.116 and +0.097 μB per formula unit.", "The remaining notes are on the crystal's structure and ground state.", "The magnetic order is undecided, since the lowest states are too close to rank with confidence. DFT often gives a metal weak moments that the real one lacks, so this one's may not be real."]}, "run_times": {"this_property": ["r²SCAN relaxation in a fixed cell, 6 runs (6 atoms, 1,014 k-points, spin-polarised): from 14 s (2 steps) to 24 s (4 steps) on 16 vCPUs, summing to 1.9 min."]}}